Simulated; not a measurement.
{"formula": "Tl3AsS4", "space_group": "Pnma", "property": "relaxed structure and ground state", "method": {"name": "rVV10", "program": "VASP 6.6.1", "in_general": "The crystal is relaxed with density functional theory in VASP, a plane-wave PAW code, using rVV10, a nonlocal van der Waals functional, with spin. DFT starts from a learned potential's guess (PET-MAD or PET-OMat) where that lies near the starting structure, and from the starting structure too where the guess goes far. A few collinear magnetic orders are tried wherever a moment survives, and the relaxation keeps the starting symmetry unless such an order lowers it. All this is at 0 K, for perfectly ordered crystals, without zero-point energy, spin–orbit coupling or a Hubbard U. VASP gives the energies, forces and stresses, and our own optimiser moves the atoms and the cell, with the stress corrected for the finite cutoff.", "caveats": ["Spin–orbit coupling, which is left out, may narrow this gap. In our tests on 202 insulators with thallium, pooled over methods from PBE and r²SCAN to hybrids and G₀W₀, it took 0.15 eV off the gap in the median, and up to 1.0."]}, "structure": {"cell": {"a": 8.996, "b": 10.925, "c": 9.213}, "sites": [["Tl", "4c", 0.1191, 0.25, 0.1054], ["Tl", "8d", 0.0642, 0.5479, 0.3056], ["As", "4c", 0.2209, 0.25, 0.5248], ["S", "4c", 0.1916, 0.25, 0.7658], ["S", "4c", 0.4959, 0.25, 0.0741], ["S", "8d", 0.1526, 0.5838, 0.9644]], "relaxed_in": "rVV10", "starting_structure": "a measured one from the Crystallography Open Database", "before_relaxation": {"space_group": "Pnma", "cell": {"a": 8.894, "b": 10.855, "c": 9.079}, "sites": [["Tl", "4c", 0.1163, 0.25, 0.1094], ["Tl", "8d", 0.0612, 0.5494, 0.3042], ["As", "4c", 0.2193, 0.25, 0.5256], ["S", "4c", 0.194, 0.25, 0.7662], ["S", "4c", 0.496, 0.25, 0.068], ["S", "8d", 0.1557, 0.5869, 0.9646]]}}, "values": {"volume_Å3_per_atom": 28.29, "density_g_per_cm3": 5.99, "formation_energy_eV_per_atom": -0.317, "band_gap_eV": 1.21, "least_direct_gap_eV": 1.27, "magnetic_order": "none"}, "measured": ["Measured at an unlisted temperature: a = 8.894 Å, b = 10.855 Å and c = 9.079 Å (Wilson et al., American Mineralogist 78, 1096, 1993; COD 9001566). The relaxed volume is 3.3% larger. In the measured cell, the relaxed fractional coordinates put every atom within 0.06 Å of its measured place."], "notes_on_the_results": {"notes": ["Relaxed Tl₃AsS₄: space group Pnma, 32 atoms in the primitive cell, 28.29 Å³ per atom, 5.99 g/cm³", "Neighbours: Tl1 has 5 S at 3.11 to 3.40 Å and 2 Tl at 3.77 Å [2 more S at 3.88 Å]. Tl2 has 7 S at 3.14 to 3.49 Å and 1 Tl at 3.77 Å. As has 4 S (2 at 2.21, 1 at 2.22 and 1 at 2.24 Å) [AsS₄ tetrahedron]. S1 has 1 As at 2.24 Å and 5 Tl (2 at 3.14, 1 at 3.20 and 2 at 3.26 Å). S2 has 1 As at 2.22 Å and 6 Tl at 3.15 to 3.49 Å. S3 has 1 As at 2.21 Å and 4 Tl (1 at 3.11, 2 at 3.27 and 1 at 3.47 Å). The shortest Tl–As distance is 3.73 Å.", "Formation energy: −0.317 eV per atom, from hcp Tl (space group P6_3/mmc), grey As (space group R-3m) and orthorhombic S₈ (space group Fddd).", "Magnetism: no moments survive from a start with parallel spins.", "Band gap (rVV10): 1.21 eV, indirect, from the zone-boundary point k = (0, 0, 0.5) to a point near k = (0.22, 0, 0). The least direct gap is 1.27 eV, at a point near k = (0, 0, 0.22). Spin–orbit coupling, which is left out, may narrow this gap. In our tests on 202 insulators with thallium, pooled over methods from PBE and r²SCAN to hybrids and G₀W₀, it took 0.15 eV off the gap in the median, and up to 1.0. Here k is in the reciprocal axes of the conventional cell."]}, "run_times": {"this_calculation": ["The learned potential PET-MAD, first guess at the structure, which DFT may not use (32 atoms): 12 s on 4 vCPUs (Intel Xeon).", "VASP, rVV10 single point (32 atoms, 8 k-points, spin-polarised, light settings): 4.3 min on 32 vCPUs (AMD EPYC).", "The learned potential PET-OMat, finite-difference Hessian to precondition DFT's relaxation, 2 runs (32 atoms): 16 to 21 s each on 4 vCPUs.", "VASP, rVV10 relaxation, 2 runs (32 atoms): 16 min (8 k-points, 7 steps) and 17 min (36 k-points, 3 steps) on 32 vCPUs.", "VASP, rVV10 single point with band energies (32 atoms, 3×3×3 k-mesh, bands at 99 k-points): 31 min on 32 vCPUs (AMD EPYC).", "Together these used 37 vCPU-hours."]}}